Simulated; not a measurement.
{"formula": "NaAgF6", "space_group": "R-3", "property": "spin–orbit splittings at the band edges", "method": {"name": "r²SCAN with spin–orbit coupling", "program": "dft", "known_error": "In our tests on 11 semiconductors with no atom heavier than tellurium, r²SCAN's split-off energies were typically 5% under the measured ones (in Carrier and Wei, arXiv:cond-mat/0403409), while its gaps are usually too narrow, and its spin splittings have had only one test against measurement (Sakano et al., arXiv:1205.3005)."}, "notes": ["The bands, and so the gap, were made self-consistent with spin–orbit coupling, with no atom moved.", "The crystal has an inversion, which with time reversal keeps every level twofold, so no band's spins are split.", "Coordinates of k are in the reciprocal axes of the conventional cell.", "The remaining notes are on the crystal's structure and ground state.", "In our tests on oxides and fluorides of Cu or Ag that is beyond divalent, the gap in r²SCAN was typically 45 to 65% narrower than HSE06's, which may itself be too wide."], "structure": {"cell": {"a": 5.122, "c": 14.635}, "sites": [["Na", "3a", 0, 0, 0], ["Ag", "3b", 0, 0, 0.5], ["F", "18f", 0.0231, 0.3787, 0.0913]], "relaxed_in": "r²SCAN", "starting_structure": "a calculated one from the Alexandria database"}, "values": {"r²SCAN_gap_without_the_coupling_eV": 2.08, "r²SCAN_gap_with_the_coupling_eV": 2.08, "valence_top_at": "near k = (0.49, 0.01, 0.52)", "conduction_bottom_at": "near k = (0.28, 0.19, 0.79)", "valence_spin_splitting_meV": 0, "valence_spin_splitting_coefficient_α_eV_Å": 0, "conduction_spin_splitting_meV": 0, "conduction_spin_splitting_coefficient_α_eV_Å": 0}, "ground_state": {"method": "r²SCAN", "program": "dft", "energy_above_hull_meV_per_atom": 0, "magnetic_order": "none"}, "notes_on_the_results": {"notes": ["Without the coupling, neither edge is a threefold level that lies clear of the other bands, so no split-off energy is given."]}, "run_times": {"this_property": ["r²SCAN+SOC single point with band energies (8 atoms, 98 k-points, with a search for the band edges over many further k-points): 6 s on 16 vCPUs (Intel Xeon)."]}}